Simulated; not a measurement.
{"formula": "TiSnSe3", "space_group": "P2_1/m", "property": "optical response and colour of a metal", "method": {"name": "r²SCAN+rVV10", "program": "dft", "known_error": "In our tests on 21 metals, its reflectance near 633 nm missed the measured one by 4 percentage points in the median, but by 19 to 28 in copper, TiN and AuAl₂, and in an earlier test by 38 in VN."}, "notes": ["The spectrum is that of independent particles, without local fields or spin–orbit coupling. The free electrons' damping isn't calculated, but taken as 0.1 eV. The transitions between bands are smeared by 0.1 eV, and their lifetimes, which would smooth peaks and dips, are left out.", "A reflectance is a flat surface's at normal incidence, and the colour is that of its mirror reflection in daylight. They and ε are means over polarisations. The film is free-standing and has that mean ε, and the sunlight is AM1.5G. The sphere is far smaller than the wavelength, and a value for a range is a mean over photon energy. The dip is the lowest clear local minimum from 390 to 750 nm, and its place is only rough.", "Local fields would change ε most for light polarised perpendicular to its layers."], "caution": "Some of these results are doubtful; see the notes after them.", "values": {"unscreened_plasma_energy_of_free_electrons_eV": null, "polarisation_of_plasmon_and_onset": "none, as they are those of the mean ε", "lowest_plasmon_eV": null, "interband_onset_eV": null, "reflectance_percent": {"450 nm": 38, "550 nm": 34, "633 nm": 34, "650 nm": 35}, "permittivity_at_633_nm": {"ε1": 6.3, "ε2": 7.2}, "dip_in_reflectance": {"wavelength_nm": 580, "reflectance_percent": 32}, "interband_ε2": {"0.5 eV": 6.8, "0.75 eV": 17, "1 eV": 18, "1.25 eV": 17, "1.5 eV": 13, "2 eV": 7.0, "3 eV": 11, "5 eV": 11}, "colour_CIELAB": {"L*": 65, "a*": 0, "b*": -5, "C*": 5}, "sunlight_absorbed_by_an_opaque_piece_percent": 60, "daylight_through_a_10_nm_film_percent": 45, "width_of_hyperbolic_range_eV": 0.0, "absorption_of_a_small_sphere_in_water_um2_per_um3": {"400 to 700 nm": 12, "700 to 1350 nm": 5.3}, "mean_interband_ε2_from_800_to_2500_nm": 16}, "structure": {"cell": {"a": 7.116, "b": 3.721, "c": 9.228, "beta": 91.84}, "sites": [["Ti", "2e", 0.0683, 0.25, 0.1747], ["Sn", "2e", 0.4419, 0.25, 0.7952], ["Se", "2e", 0.0755, 0.25, 0.6765], ["Se", "2e", 0.3603, 0.25, 0.3457], ["Se", "2e", 0.7824, 0.25, 0.9893]], "relaxed_in": "r²SCAN+rVV10", "starting_structure": "a calculated one from the Alexandria database"}, "ground_state": {"method": "r²SCAN+rVV10", "program": "dft", "energy_above_hull_meV_per_atom": 81, "magnetic_order": "none", "kind_of_order_is_decided_in_this_method": false}, "notes_on_the_results": {"notes": ["In this method it is a semimetal, whose few free carriers depend on how the Fermi level is smeared. Their plasma energy comes out about 1.2 eV (1.4 along b, 1.4 at 7° from a and 0.7 nearly perpendicular to the ab plane), which is too rough to count as a value, and the plasmon gets none either.", "Up to 8 eV, the mean ε₂ of the transitions between bands has local peaks of 18 at 1.1 eV, 11 at 3.0 eV and 13 at 4.2 eV. It is already over 1 at 0.3 eV, the lowest energy that is looked at, so no onset is given.", "At 633 nm, depending on the polarisation, the reflectance runs from 31 to 38%, a contrast of 7 points.", "Between 0.5 and 5 eV, a small sphere of it in water absorbs with its most prominent peak at 1.92 eV, where its cross-section for each volume is 11 μm² per μm³ and ε is 0.83 + 9.8i for the polarisation that absorbs most. By 5 eV that cross-section has risen further, to 43. The sphere's plasmon needs ε₁ near −3.5 and a small ε₂.", "From 7.40 eV to 8 eV, the highest that is looked at, ε₁ is negative for one polarisation and positive for another, and that is the widest of several such stretches. But to count as hyperbolic it has to be larger in size than ε₂ in both, and no such range is 0.05 eV wide. Within that stretch it comes nearest at 7.88 eV, where ε is −1.6 + 2.0i at 20° from a and 1.2 + 3.8i at 22° from c.", "The remaining notes are on the crystal's structure and ground state.", "Another structure of this formula, one from Alexandria in space group Pnma, lies 66 meV per atom below the crystal."]}, "run_times": {"this_property": ["r²SCAN+rVV10 single point with independent-particle optics (10 atoms, 240 k-points, 120-point k-mesh for the optics, 153 bands, k·p interpolation between the k-points): 51 s on 16 vCPUs (Intel Xeon)."]}}